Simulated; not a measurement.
{"formula": "MgCd3Te4", "space_group": "I-42m", "property": "point defect", "of": {"defect": "Li on Cd's site", "site": ["Cd", "2b", 0, 0, 0.5]}, "method": {"name": "r²SCAN+rVV10 supercell at one k-point, searched from several starting structures in PBEsol, corrected for its size, and set against HSE06's band edges", "program": "VASP 6.6.1, with our DFT code for the band edges and the permittivity, and pydefect 0.10.1 for the correction", "known_error": "Twenty-four acceptors' levels were 0.26 eV from measured ones on average, and mostly too deep; formation energies were 0.5 eV off for Schottky and Frenkel pairs, nearly all in halides, and a like calculation of neutral oxygen vacancies was 0.8 eV off."}, "notes": ["Charges from +1 to −1 were calculated, in a supercell of 48 atoms whose images lie 12.2 Å apart. There, at one mean-value k-point, away from Γ, VASP relaxed nine defect structures with PBEsol, and then, with r²SCAN+rVV10, the best at each charge that the defect held. A relaxation stops, often at its first step in the second functional, once it is predicted to gain under 4 meV more in the first or 8 meV in the second, and that gain is counted. One that runs out of steps may have up to 50 meV left. The size correction (after Kumagai and Oba) uses a static permittivity of 9.5. Of two sites it is on the one that is lowest at a charge of −1, by 0.01 eV in PBEsol. Its other charges were started only there, and on another site its levels may differ.", "Only the nearest neighbours are listed, so longer bonds may be left out.", "The remaining notes are on the crystal's structure and ground state.", "The gap in r²SCAN+rVV10 is typically 20 to 30% too narrow, by our tests.", "With spin–orbit coupling a gap in r²SCAN+rVV10 is usually too narrow, so it needn't be nearer the real one than the gap without."], "values": {"host_band_gap_eV": 2.01, "stable_charges": [0, -1], "transition_levels": [{"charges": "0/-1", "above_valence_band_eV": 0.1, "below_conduction_band_eV": 1.91, "kind": "shallow acceptor"}], "formation_energy_with_fermi_level_at_valence_band_top_eV": {"+1": 1.2, "0": 1.12, "-1": 1.22}, "formation_energy_with_fermi_level_in_mid_gap_eV": 0.21, "growth_for_these_energies": {"favours_the_defect": "most", "chemical_potentials_from_elements_at_0_K_eV": {"Li": -1.72, "Cd": -0.94}, "in_equilibrium_with": ["solid CdTe from the Materials Project", "solid Li₂Te from the Materials Project", "solid MgTe₂ from the Materials Project"]}}, "structure": {"cell": {"a": 6.497, "c": 12.993}, "sites": [["Mg", "2a", 0, 0, 0], ["Cd", "2b", 0, 0, 0.5], ["Cd", "4d", 0, 0.5, 0.25], ["Te", "8i", 0.2472, 0.2472, 0.1237]], "relaxed_in": "r²SCAN+rVV10", "starting_structure": "a calculated one from the Alexandria database"}, "ground_state": {"method": "r²SCAN+rVV10", "program": "our DFT code", "energy_above_hull_meV_per_atom": 2, "magnetic_order": "none"}, "notes_on_the_results": {"notes": ["Aligned by the mean electrostatic potential, HSE06's valence-band top lies 0.24 eV below r²SCAN+rVV10's, and its conduction-band bottom 0.14 eV above r²SCAN+rVV10's, whose gap is 1.63 eV with the supercell's settings. These values leave out spin–orbit coupling, which narrows the ground state's gap by 0.26 eV. Unless it is said below, a deep level stays put while those edges move, so its depth changes by that edge's shift.", "The level (0/−1) is shallow: no deeper state of its hole was found by a search that began in PBEsol, and a hydrogen-like model with a calculated band mass of 0.68 free-electron masses binds it by roughly 0.1 eV. No positive state was found to be stable in the gap (though +1 misses by only 0.08 eV).", "At a charge of −1, it has 4 Te at 2.74 Å, where Cd had 4 Te at 2.82 Å.", "At a charge of +1 it or the atoms near it can rearrange, but the best such structure that was found misses being stable by 0.08 eV where it comes nearest: it has 4 Te at 2.62 to 2.80 Å, where Cd had 4 Te at 2.82 Å, and lies 0.6 Å off the site, and 2 Te atoms have moved 0.9 Å off their sites.", "These energies put the crystal 2 meV per atom above its competing phases of other formulas, which is within the functional's error, so it is taken as level with them, which narrows the chemical potentials' range or fixes them.", "With the Fermi level less than 0.79 eV below the conduction-band bottom its energy is below zero, so it would form until it had pushed the Fermi level back."]}, "run_times": {"this_property": ["Our DFT code, r²SCAN single point, 2 runs (8 atoms): 9 s (32 k-points) and 12 s (147 k-points) on 4 vCPUs (AMD EPYC).", "Our DFT code, r²SCAN single point with band energies, 3 runs (8 atoms): from 8 s (32 k-points, bands at 10 k-points) to 14 s (32 k-points, bands at 39 k-points) on 4 vCPUs (AMD EPYC), summing to 33 s.", "Our DFT code, HSE06 single point with band energies (8 atoms, 32 k-points, bands at 1 k-point): 45 s on 16 vCPUs (AMD EPYC).", "Our DFT code, r²SCAN DFPT Γ-point phonons, permittivity and Born charges with their ground state (8 atoms, 75 k-points, 7×7×7 k-mesh for the density and further k-points of its own for the field's response): 57 s on 16 vCPUs (AMD EPYC).", "pydefect, finite-size charge corrections, 8 runs: 2 to 3 s each on 4 vCPUs, summing to 18 s.", "Its runs, timed or not, include those on the perfect crystal, and any on an element, but not those behind its hull of competing phases."]}}